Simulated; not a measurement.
{"reaction": "WO2Et2 → WO2HEt + C2H4", "what": "β-Hydride elimination from Et in diethyldioxotungsten, in the gas", "ligands": {"Et": "ethyl"}, "about": "Each species is calculated as one uncharged molecule in vacuum, in its lowest form found, whatever its form in a real solid, liquid or vapour. Molecules are chosen to fill series, and some have never been made.", "series": ["β-Hydride elimination from Et in MO2Et2, in the gas", "β-Hydride elimination from X in WO2X2, in the gas"], "method": {"program": "The DFT code, in Gaussian basis sets, with all electrons and scalar relativity (X2C).", "structures": "Shapes, conformers and spins were searched with the learned potential OrbMol-v2. The lowest few of each spin were then relaxed in PBE0-D3(BJ), which also gave the harmonic vibrations. That used x2c-TZVPPall on C and H, and the energies' basis on other atoms.", "energies": "Single points on those structures, each with a search for lower electronic states, in x2c-TZVPPall (quadruple zeta from K on) with added diffuse functions, and with no counterpoise correction. Open shells are unrestricted, and so is a singlet where that lowers it. Each species has the spin that is lowest in ωB97M-V, which is the main method. ωB97M(2) is a double hybrid.", "CCSD(T)": "On restricted Hartree–Fock orbitals, in x2c-TZVPPall, plus MP2's change on going to x2c-QZVPPall with added diffuse functions. Hf to Hg instead have cc-pwCVTZ-PP and cc-pwCVQZ-PP, with core potentials. The valence is correlated, with any shells just under it, and the rest is frozen. It isn't extrapolated to a complete basis.", "thermal_terms": "An ideal gas at 1 bar, of rigid rotors with PBE0-D3(BJ)'s unscaled harmonic vibrations. The entropy of modes under about 100 cm⁻¹ is damped by Grimme's formula. Only one conformer counts, so entropies and free energies of floppy molecules are rough. All the methods share these terms, and the spin–orbit shift.", "charges_and_bond_orders": "Intrinsic charges and spin populations come from the DFT code's own form of intrinsic atomic orbitals, and bond orders are Wiberg–Mayer indices in similar orbitals.", "spin_orbit_coupling": "Its shift is that of self-consistent two-component PBE0, in a triple-zeta basis with spin–orbit core potentials on heavy atoms. A light degenerate radical has its first-order lowering instead, and a free F, Cl or Br atom has its hydride's shift plus that lowering (an atom's from the DFT code's built-in PBE atom)."}, "check_against_measurements": "This kind of step is unchecked, as the check had no such case. On 16 measured enthalpies of reductive elimination (of H2, CH4, SiH4 or a halogen, mostly from groups 13 and 14), ωB97M-V is off by a mean of 11 kJ/mol (3.7%), and passes the marks that were set beforehand.", "check_of_the_search": "Of 139 random reactions that were searched again, with 2.5 times the effort and other random starts, 0 of 263 species and 2 of 32 saddles came out over 4 kJ/mol lower. The largest fall in a barrier was 41 kJ/mol (13%). The reaction enthalpies moved by a mean of 0.1 kJ/mol (0.04%). That leaves out 1 whose repeat hadn't ended.", "products_less_reactants": {"enthalpy_at_298_K_kJ_per_mol": {"ωB97M-V": 128.2, "PBE0-D3(BJ)": 141.7, "r²SCAN-D4": 137.2, "ωB97M(2)": 129.3, "CCSD(T)": 125.2}, "agreement": "The 5 values agree on its sign. They span 16 kJ/mol, or 13% of ωB97M-V's.", "its_parts_kJ_per_mol": {"ωB97M-V electronic energy": 141.9, "spin–orbit shift": 1.0, "PBE0-D3(BJ) zero-point energy": -14.7, "heating to 298 K": 0.0}, "PBE0-D3(BJ)_entropy_at_298_K_J_per_mol_K": 140, "ωB97M-V_Gibbs_energy_at_1_bar_kJ_per_mol": {"298 K": 86, "500 K": 56, "700 K": 27}, "D3(BJ)_dispersion's_part_of_PBE0's_value_kJ_per_mol": 11.8}, "barrier": {"path": "One step, in the reactant's spin, in which a hydrogen moves from the ligand's β carbon to the centre, through a four-membered ring. No other mechanism was searched, and one may be faster.", "no_result": "The learned potential OrbMol-v2 found a saddle point, but neither PBE0-D3(BJ) nor ωB97M-V gave one from it that joins these reactants and products. That doesn't show that there is none."}, "species": [{"species": "WO2Et2", "name": "diethyldioxotungsten", "formula": "C4H10O2W", "spin": "singlet", "starts_relaxed": {"by the learned potential": 32, "by DFT, until clearly higher": 3}, "in_PBE0-D3(BJ)": {"bonds_to_the_centre": [{"ligand": "O", "count": 2, "distances_Å": {"W–O": 1.698}, "bond_order": 1.84, "relaxed_force_constant_N_per_m": 895, "ligand's_intrinsic_charge_e": -0.59}, {"ligand": "Et", "count": 2, "distances_Å": {"W–C": 2.105}, "bond_order": 0.83, "relaxed_force_constant_N_per_m": 243, "ligand's_intrinsic_charge_e": -0.28}], "angles_degrees": {"C–W–C": [112], "C–W–O": [108, 109], "O–W–O": [111]}, "centre's_charge_e": {"intrinsic": 1.73, "Bader": 2.56}, "dipole_moment_D": 4.42, "highest_filled_level_eV": -8.12, "orbital_gap_eV": 5.94, "zero_point_energy_kJ_per_mol": 354.5, "entropy_at_298_K_J_per_mol_K": 427, "strongest_harmonic_infrared_bands_[cm⁻¹,km/mol]": [[551, 45], [1003, 56], [1015, 154], [1056, 102], [3035, 54]], "atoms_Å": "W 0.000 0.000 0.000; O 1.373 -0.262 0.964; O 0.081 1.519 -0.754; C -1.426 -1.360 -2.235; C -0.083 -1.465 -1.509; H -2.277 -1.429 -1.551; H -1.544 -2.169 -2.960; H -1.514 -0.417 -2.777; H 0.036 -2.441 -1.023; H 0.752 -1.358 -2.205; C -1.894 -1.497 1.749; C -1.690 -0.064 1.253; H -1.969 -2.217 0.928; H -1.073 -1.817 2.393; H -2.818 -1.586 2.325; H -1.584 0.633 2.088; H -2.547 0.283 0.662"}}, {"species": "WO2HEt", "name": "ethylhydridodioxotungsten", "formula": "C2H6O2W", "spin": "singlet", "starts_relaxed": {"by the learned potential": 24, "by DFT, until clearly higher": 1}, "in_PBE0-D3(BJ)": {"bonds_to_the_centre": [{"ligand": "O", "count": 2, "distances_Å": {"W–O": 1.695}, "bond_order": 1.84, "relaxed_force_constant_N_per_m": 899, "ligand's_intrinsic_charge_e": -0.57}, {"ligand": "H", "count": 1, "distances_Å": {"W–H": 1.722}, "bond_order": 0.76, "relaxed_force_constant_N_per_m": 228, "ligand's_intrinsic_charge_e": -0.24}, {"ligand": "Et", "count": 1, "distances_Å": {"W–C": 2.105}, "bond_order": 0.8, "relaxed_force_constant_N_per_m": 259, "ligand's_intrinsic_charge_e": -0.18}], "angles_degrees": {"C–W–H": [121], "C–W–O": [109], "H–W–O": [104], "O–W–O": [111]}, "centre's_charge_e": {"intrinsic": 1.56, "Bader": 2.48}, "dipole_moment_D": 5.34, "highest_filled_level_eV": -8.67, "orbital_gap_eV": 7.33, "zero_point_energy_kJ_per_mol": 205.6, "entropy_at_298_K_J_per_mol_K": 348, "strongest_harmonic_infrared_bands_[cm⁻¹,km/mol]": [[828, 16], [1014, 208], [1068, 83], [1987, 86], [2540, 18]], "atoms_Å": "W 0.000 0.000 0.000; O 0.461 -1.625 0.149; O -1.261 0.176 -1.120; H 1.347 0.738 -0.779; C 0.437 1.700 1.820; C -0.673 0.678 1.876; H 1.189 1.577 2.597; H 0.087 2.730 1.786; H 1.069 1.633 0.866; H -1.674 1.098 1.860; H -0.572 -0.055 2.671"}}, {"species": "C2H4", "name": "ethylene", "formula": "C2H4", "smiles": "C=C", "spin": "singlet"}], "run_times": ["search over shapes, conformers and spins, with the learned potential OrbMol-v2, 3 runs (6 to 17 atoms): 14 to 99 s each on 4 vCPUs (AMD EPYC, Intel Xeon).", "PBE0-D3(BJ) relaxations and vibrations, in the DFT code (17 atoms): 436 s on 8 vCPUs (AMD EPYC).", "single points in four functionals, with PBE0's charges and bond orders, in the DFT code (17 atoms): 168 s on 8 vCPUs (AMD EPYC).", "PBE0-D3(BJ) relaxations and vibrations, in the DFT code, 2 runs (6 to 11 atoms): 10 to 267 s each on 4 vCPUs (AMD EPYC).", "single points in four functionals, with PBE0's charges and bond orders, in the DFT code, 2 runs (6 to 11 atoms): 17 to 172 s each on 4 vCPUs (AMD EPYC).", "PBE0 single points without and with spin–orbit coupling, in the DFT code (17 atoms): 20 s on 8 vCPUs (AMD EPYC).", "CCSD(T) in a triple-zeta basis, and MP2 in a quadruple-zeta one, in the DFT code, 2 runs (11 to 17 atoms): 58 to 463 s each on 16 vCPUs (AMD EPYC).", "PBE0 single points without and with spin–orbit coupling, in the DFT code, 2 runs (6 to 11 atoms): 3 to 14 s each on 4 vCPUs (AMD EPYC).", "CCSD(T) in a triple-zeta basis, and MP2 in a quadruple-zeta one, in the DFT code (6 atoms): 5 s on 4 vCPUs (AMD EPYC).", "search for the saddle point, with the learned potential OrbMol-v2 (17 atoms): 281 s on 4 vCPUs (AMD EPYC).", "PBE0-D3(BJ) saddle search and vibrations, in the DFT code (17 atoms): 605 s on 8 vCPUs (AMD EPYC).", "ωB97M-V saddle search, relaxations and vibrations, in the DFT code (17 atoms): 194 s on 16 vCPUs (AMD EPYC)."]}